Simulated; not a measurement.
{"material": "A free film of monoclinic (P2₁/c) Hf0.5Zr0.5O2 with (-111) faces, 6 layers of cations thick, at its crystal's own lattice, bare, doped with 1 × (1 Ba for Hf and 1 O vacancy) in the cell", "series": ["A free film of monoclinic (P2₁/c) Hf0.5Zr0.5O2 with (-111) faces, 6 layers of cations thick, at its crystal's own lattice, bare, doped with 1 × (a dopant's neutral group) in the cell. What changes is the dopant.", "A free film of a compound in the phase monoclinic (P2₁/c) with (-111) faces, 6 layers of cations thick, at its crystal's own lattice, bare, doped with 1 × (1 Ba for the host's cation and 1 O vacancy) in the cell. What changes is the compound.", "A free film of Hf0.5Zr0.5O2, 6 layers of cations thick, with 4 in each, at its crystal's own lattice, doped with 1 × (1 Ba for Hf and 1 O vacancy) in the cell. What changes is the phase and its face."], "method": "Plane-wave PAW DFT in VASP 6.6.1, with static nuclei and a 600 eV cutoff, on a neutral periodic film of Zr12Hf11BaO47 with 14 Å of vacuum and a dipole correction. It was cut from the crystal's r²SCAN+rVV10 structure (indexed on a cell of 5.107, 5.209 and 5.268 Å at 90.0°, 99.2° and 90.0°), with a face of 6.726 × 7.295 Å at 63.6°. Hf and Zr fill alternate planes, which cross the film. Energies are on a 1×2 k-mesh that is shifted off Γ. Levels are on a 2×2 one with Γ, which can miss a band's edge, and so are HSE06's energies, as differences from r²SCAN+rVV10's. One-shot HSE06 is HSE06's energy and levels on r²SCAN+rVV10's orbitals, without self-consistency. There is no vibrational energy, substrate or electrode. The cell has 24 cation sites, 4 in each layer, so the dopants aren't dilute. At each depth the learned potential PET-MAD, with an electrostatic term of ours, searched their sites and surroundings, from the undoped film's r²SCAN+rVV10 structure. The dopants stay in the named layers of cations, or for an anion beside them, and anything that only balances their charge may lie about a layer further. The middle is only 2 layers under a face's, so it isn't the bulk. It is both central layers, which dopants may share, so the sign of the vacuum's step there can depend on which the search took. A dopant may also take a Zr's place, and that Zr then takes a nearby Hf's in its layer. r²SCAN+rVV10 relaxed the lowest few, with every atom free and steps from PET-MAD, and the other functionals' values are single points on the lowest that keeps the phase, or failing that the lowest. For the solution energy the undoped film takes up 1 cation of rock-salt BaO and gives off 1 cation of monoclinic HfO2. By our own mark, a doped film keeps its phase if the bonds of the half of its cations that lie furthest from the dopants are, as vectors, within 0.16 Å of the undoped film's on average.", "known_errors": ["r²SCAN+rVV10's segregation energies, against 4 estimated from annealed surfaces (Y in ZrO2 and Al2O3, Ca in MgO and Mg in Al2O3): 143% off on average (our mark is 50%), and 3 are too large in size; 4 of 4 have the right sign. This missed our marks. Their trends across dopants, and the solution energies, are unchecked.", "The crystals' ionisation energies in HSE06, one-shot or self-consistent, against 9 from photoemission on oxides and GaN: 7% off on average (our mark is 10%), and 3 are too large in size; the changes between them are 71% off (mark 50%), and 24 of 27 go the right way. This missed our marks.", "A search with twice the effort, from another seed, found a lower form, by over 0.05 eV a cell, in 3 of 35 of the dopants' depths that keep their phase. The largest gain was 1.05 eV a cell, or 70% of their mean solution energy.", "In PBEsol, Quantum ESPRESSO's energies for each area differ from VASP's by 1.1% on average, in 82 of our bare films.", "On average over the 306 of our bare Hf0.5Zr0.5O2 films that had both, one-shot HSE06 differs from self-consistent HSE06 by 0.2% in the energy for each area, +0.05 eV (+0.6%) in the ionisation energy and +0.13 eV (+2.4%) in the gap.", "A dopant's own empty level may be further off. One-shot gaps are wider than self-consistent ones by 10% in TiO2, 32% in CeO2, and within 5% of them in our other compounds that had both.", "A doped film often has several nearly tied forms, and which is lowest can change the vacuum's step by 1 eV, or as much as its whole size."], "thickness_at_the_crystal's_density_nm": 1.89, "segregation_energy_eV_per_Ba": {"about": "The film's energy with the dopants there, over that with them in its middle.", "in the top layer": {"r²SCAN+rVV10": -3.058, "r²SCAN": -3.063, "PBEsol": -2.864, "LDA": -2.917, "one-shot HSE06": -3.121, "methods_agree_on_the_sign": "yes"}, "in the second layer": {"r²SCAN+rVV10": -0.345, "r²SCAN": -0.258, "PBEsol": -0.302, "LDA": -0.387, "one-shot HSE06": -0.229, "methods_agree_on_the_sign": "yes"}}, "about_the_edges": "Against the vacuum beside each face. The film's own edges are its last filled and first empty levels, wherever in the film they lie.", "the_undoped_film's_own_edges_eV": {"r²SCAN+rVV10": {"top": {"ionisation_energy": 6.82, "electron_affinity": 2.87}, "bottom": {"ionisation_energy": 6.84, "electron_affinity": 2.89}, "gap": 3.95}, "one-shot HSE06": {"top": {"ionisation_energy": 7.57, "electron_affinity": 2.43}, "bottom": {"ionisation_energy": 7.59, "electron_affinity": 2.44}, "gap": 5.15}}, "about_the_sites": "Coordinations are Hoppe's effective ones, with their weighted bond lengths, and charges are Bader's. A vacancy's place is the undoped film's O site that is left over when the others are paired with the doped film's anions. Those often move so that two or more sites share the vacancy, and another of them, a few Å away, could then as well have been given.", "with_the_dopants": {"in the top layer": {"search": "PET-MAD relaxed 575 starts, of which 0 left the phase, and r²SCAN+rVV10 relaxed 1. Of PET-MAD's starts, 3 came from the forms that like dopants or hosts take.", "r²SCAN+rVV10_change_in_the_bonds_far_from_them_A": 0.0, "that_change_in_each_layer_from_the_top_A": [0.55, 0.08, 0.02, 0.01, 0.0, 0.0], "solution_energy_eV_per_Ba": {"r²SCAN+rVV10": -1.121, "r²SCAN": -1.099, "PBEsol": -1.118, "LDA": -1.224, "one-shot HSE06": -1.141, "methods_agree_on_the_sign": "yes"}, "change_from_the_undoped_film_in_the_top's_vacuum_over_the_bottom's_eV": {"r²SCAN+rVV10": -1.83, "r²SCAN": -1.83, "PBEsol": -1.77, "LDA": -1.79}, "the_film's_own_edges_eV": {"r²SCAN+rVV10": {"top": {"ionisation_energy": 4.99, "electron_affinity": 1.06}, "bottom": {"ionisation_energy": 6.84, "electron_affinity": 2.9}, "gap": 3.94}, "one-shot HSE06": {"top": {"ionisation_energy": 5.75, "electron_affinity": 0.61}, "bottom": {"ionisation_energy": 7.59, "electron_affinity": 2.45}, "gap": 5.13}}, "r²SCAN+rVV10_sites": [{"what": "Ba", "depth_under_the_top_layer_A": -0.88, "coordination": 4.9, "bond_A": 2.577, "bader_charge_e": 1.61}, {"what": "O vacancy", "depth_under_the_top_layer_A": -1.12, "distances_to_those_before_A": [1.76]}]}, "in the second layer": {"search": "PET-MAD relaxed 580 starts, of which 0 left the phase, and r²SCAN+rVV10 relaxed 4. Of PET-MAD's starts, 8 came from the forms that like dopants or hosts take. The others ended +0.06, +0.09 and +0.09 eV from this one.", "r²SCAN+rVV10_change_in_the_bonds_far_from_them_A": 0.03, "that_change_in_each_layer_from_the_top_A": [0.76, 0.83, 0.21, 0.05, 0.02, 0.01], "solution_energy_eV_per_Ba": {"r²SCAN+rVV10": 1.592, "r²SCAN": 1.706, "PBEsol": 1.444, "LDA": 1.305, "one-shot HSE06": 1.75, "methods_agree_on_the_sign": "yes"}, "change_from_the_undoped_film_in_the_top's_vacuum_over_the_bottom's_eV": {"r²SCAN+rVV10": -0.61, "r²SCAN": -0.61, "PBEsol": -0.55, "LDA": -0.54}, "the_film's_own_edges_eV": {"r²SCAN+rVV10": {"top": {"ionisation_energy": 6.2, "electron_affinity": 2.46}, "bottom": {"ionisation_energy": 6.83, "electron_affinity": 3.09}, "gap": 3.74}, "one-shot HSE06": {"top": {"ionisation_energy": 6.96, "electron_affinity": 2.04}, "bottom": {"ionisation_energy": 7.58, "electron_affinity": 2.67}, "gap": 4.91}}, "r²SCAN+rVV10_sites": [{"what": "Ba", "depth_under_the_top_layer_A": 2.81, "coordination": 9.5, "bond_A": 2.737, "bader_charge_e": 1.56}, {"what": "O vacancy", "depth_under_the_top_layer_A": 2.22, "distances_to_those_before_A": [4.06]}]}, "in the middle": {"search": "PET-MAD relaxed 578 starts, of which 4 left the phase, and r²SCAN+rVV10 relaxed 3. Of PET-MAD's starts, 6 came from the forms that like dopants or hosts take. The others ended +0.03 and +0.11 eV from this one.", "r²SCAN+rVV10_change_in_the_bonds_far_from_them_A": 0.03, "that_change_in_each_layer_from_the_top_A": [0.02, 0.03, 0.12, 0.6, 0.09, 0.03], "solution_energy_eV_per_Ba": {"r²SCAN+rVV10": 1.937, "r²SCAN": 1.964, "PBEsol": 1.746, "LDA": 1.693, "one-shot HSE06": 1.979, "methods_agree_on_the_sign": "yes"}, "change_from_the_undoped_film_in_the_top's_vacuum_over_the_bottom's_eV": {"r²SCAN+rVV10": 0.27, "r²SCAN": 0.26, "PBEsol": 0.23, "LDA": 0.24}, "the_film's_own_edges_eV": {"r²SCAN+rVV10": {"top": {"ionisation_energy": 6.9, "electron_affinity": 3.16}, "bottom": {"ionisation_energy": 6.64, "electron_affinity": 2.9}, "gap": 3.74}, "one-shot HSE06": {"top": {"ionisation_energy": 7.65, "electron_affinity": 2.74}, "bottom": {"ionisation_energy": 7.39, "electron_affinity": 2.49}, "gap": 4.91}}, "r²SCAN+rVV10_sites": [{"what": "Ba", "depth_under_the_top_layer_A": 9.52, "coordination": 6.8, "bond_A": 2.591, "bader_charge_e": 1.55}, {"what": "O vacancy", "depth_under_the_top_layer_A": 9.74, "distances_to_those_before_A": [1.39]}]}}, "r²SCAN+rVV10_structure_with_the_dopants_in_the_top_layer": {"cell_A": [[6.726, 0.0, 0.0], [3.239, 6.537, 0.0], [0.0, 0.0, 32.0]], "fractional_positions": {"Ba": "0.2280 0.8240 0.7814", "O": "0.3883 0.4369 0.7795; 0.7953 0.0027 0.7785; 0.0575 0.1978 0.7686; 0.7750 0.5642 0.7621; 0.4817 0.1683 0.7246; 0.0449 0.6827 0.7217; 0.4374 0.8094 0.7121; 0.7850 0.2434 0.6926; 0.1450 0.3511 0.6786; 0.7161 0.8827 0.6691; 0.3918 0.5222 0.6566; 0.1171 0.9003 0.6460; 0.7935 0.5487 0.6307; 0.3543 0.0719 0.6246; 0.7161 0.1902 0.6124; 0.0959 0.5943 0.5908; 0.4540 0.7213 0.5796; 0.0106 0.2459 0.5734; 0.6977 0.8916 0.5594; 0.4207 0.2661 0.5455; 0.0985 0.9163 0.5318; 0.6617 0.4381 0.5257; 0.0139 0.5616 0.5136; 0.4016 0.9600 0.4928; 0.7589 0.0876 0.4813; 0.3151 0.6129 0.4746; 0.0018 0.2580 0.4607; 0.7246 0.6320 0.4462; 0.4033 0.2827 0.4336; 0.9655 0.8050 0.4272; 0.3196 0.9289 0.4150; 0.7037 0.3283 0.3941; 0.0662 0.4526 0.3830; 0.6187 0.9811 0.3760; 0.3094 0.6232 0.3627; 0.0298 0.0007 0.3482; 0.7120 0.6501 0.3349; 0.2698 0.1742 0.3281; 0.6253 0.2860 0.3160; 0.0191 0.6910 0.2963; 0.3705 0.8267 0.2855; 0.9224 0.3526 0.2792; 0.6046 0.9935 0.2560; 0.3364 0.3541 0.2453; 0.0283 0.0269 0.2357; 0.5688 0.5365 0.2324; 0.9438 0.6663 0.2186", "Zr": "0.7141 0.2885 0.7549; 0.7110 0.8392 0.7352; 0.0384 0.6603 0.6529; 0.9910 0.2107 0.6406; 0.3401 0.0279 0.5553; 0.2989 0.5789 0.5417; 0.6442 0.3953 0.4567; 0.6021 0.9447 0.4432; 0.9492 0.7635 0.3582; 0.9058 0.3157 0.3452; 0.2471 0.1306 0.2631; 0.1986 0.6809 0.2454", "Hf": "0.1664 0.3835 0.7442; 0.5082 0.2140 0.6609; 0.4690 0.7649 0.6505; 0.8126 0.5818 0.5636; 0.7741 0.1309 0.5497; 0.1195 0.9479 0.4646; 0.0774 0.4983 0.4516; 0.4231 0.3146 0.3669; 0.3866 0.8603 0.3521; 0.7349 0.6800 0.2638; 0.6875 0.2387 0.2549"}}, "run_times": ["a crystal's r²SCAN+rVV10 relaxation in VASP, with steps from PET-MAD, 2 runs (12 atoms): 255 to 473 s each on 16 vCPUs (AMD EPYC).", "a search of the faces with the learned potential PET-MAD, 2 runs (72 atoms): 281 to 416 s each on 16 vCPUs (AMD EPYC, Intel Xeon).", "a film's r²SCAN+rVV10 relaxation in VASP, with steps from PET-MAD, 11 runs (71 to 72 atoms): 653 to 2,276 s each on 16 vCPUs (AMD EPYC, Intel Xeon).", "a search of the dopants' sites with the learned potential PET-MAD, 12 runs (71 atoms): 172 to 417 s each on 32 vCPUs (AMD EPYC, Intel Xeon).", "a search of the dopants' sites with the learned potential PET-MAD, 3 runs (71 atoms): 76 to 105 s each on 8 vCPUs (AMD EPYC).", "a film's single points in VASP, in r²SCAN+rVV10, r²SCAN, PBEsol and the LDA, with Bader's charges by critic2, 4 runs (71 to 72 atoms): 1,475 to 2,103 s each on 16 vCPUs (AMD EPYC, Intel Xeon).", "a film's one-shot HSE06 single point in VASP, after one in r²SCAN+rVV10, 4 runs (71 to 72 atoms): 952 to 1,795 s each on 32 vCPUs (AMD EPYC, Intel Xeon).", "a crystal's single points in VASP, in r²SCAN+rVV10, r²SCAN, PBEsol and the LDA, with Bader's charges by critic2, 2 runs (2 to 12 atoms): 71 to 233 s each on 8 vCPUs (AMD EPYC).", "a crystal's one-shot HSE06 single point in VASP, after one in r²SCAN+rVV10, 3 runs (2 to 12 atoms): 39 to 269 s each on 8 vCPUs (AMD EPYC).", "a crystal's r²SCAN+rVV10 relaxation in VASP, with steps from PET-MAD (2 atoms): 98 s on 8 vCPUs (AMD EPYC).", "a crystal's single points in VASP, in r²SCAN+rVV10, r²SCAN, PBEsol and the LDA, with Bader's charges by critic2 (12 atoms): 176 s on 16 vCPUs (AMD EPYC)."]}